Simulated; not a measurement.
{"series": "H and F at the O vacancy of amorphous InGaZnO₄ in a stack of amorphous SiO₂ on amorphous InGaZnO₄ (model 2), by its depth at interface 1, amorphous InGaZnO₄ under amorphous SiO₂", "what_changes": "its depth, and with it the local bonds and strain, which differ from site to site", "about": "These values are gathered from the members' own records, and the series may have further members that aren't given here. A pair of members is compared in the methods that have both. The methods disagree on it if two put it in opposite orders, each by more than any stated margin, and it's otherwise too close to tell if one is within that margin. Signs are counted likewise. A percentage is null where the mean size is within the margin. Agreement between methods doesn't show that they're right.", "quantities": [{"quantity": "the binding energy against the free atoms or radicals, in eV, with the Fermi level at mid-gap in amorphous InGaZnO₄", "methods_and_checks": ["Plane-wave PAW DFT, with waves that fade out about a cutoff of 510 eV and end at 561, the one k-point (¼, ¼, ¼) and 0.01 eV of Gaussian smearing. The meta-GGA r²SCAN and the screened hybrid HSE06 each relaxed all the atoms, at a fixed lattice. The learned potential PET-MAD proposed the forms. Each defect is in its lowest held charge, and a group such as OH is whole unless a note says otherwise. A layer's band edges are calculated apart, in the same functional on a k-mesh, and lined up by the potential at its inner atoms. They are the bulk material's, and lack a thin layer's confinement, though a monolayer's are those of the lone sheet. A crystal's have r²SCAN's shift from spin–orbit coupling, which nothing else has, and a glass's lie in the tails of its bands. Against 10 measured activation energies of H₂'s reaction with dangling bonds and of the H's loss, with zero-point terms, HSE06 was 0.35 eV off on average (16% of their size). That missed our marks, but beat predicting no change between like cases. The others' mean misses were: HISS 0.36 eV (17%), r²SCAN 0.39 eV (18%). At the Si and Ge of a channel, its barriers counted from H₂ in the gas were on average 0.33 eV too low (21%), and its energies to free an H atom 0.48 eV too high (18%). Some of the measured barriers count from H₂ dissolved in the oxide, which could move that first error by 0.1 eV (6%) either way. Those are all in Si, SiGe, SiC or SiO₂, and no other material's, passivant's or step's energy was checked. r²SCAN's anharmonic X–H stretches were on average 2.6% from 12 measured ones, some of them on free surfaces. That failed our check, as it did no better between like cases than predicting no change. Against 10 measured levels of dangling bonds at Si and SiC under SiO₂, HSE06 was 0.58 eV off on average (28% of the gap). That failed our check, as it did no better between like cases than predicting no change. On Si its +1/0 levels were on average 0.31 eV too low (28%), and its 0/−1 levels 0.13 eV too high (12%). On SiC those of a C adatom over a second-layer C, which may not be the measured centre, were 2.01 eV too high (62%). Against 46 measured levels of main-group defects in bulk crystals, placed in the middle of such stacks' channels, HSE06 gave a value for 43, and was 0.13 eV off on average (7% of the gap). That missed our marks, but beat predicting no change between like cases. Against 24 measured levels of transition metals placed likewise, HSE06 was 0.18 eV off on average (13% of the gap). That passed our check. Against 9 measured levels in insulators, which are less surely assigned, HSE06 gave a value for 7, and was 0.54 eV off on average (8% of the insulator's calculated gap), mostly too low. That missed our marks, but beat predicting no change between like cases. Against 36 measured valence offsets at insulators, HSE06 was 0.73 eV off on average (36% of their size), mostly too low. That missed our marks, but beat predicting no change between like cases. HSE06's isotropic hyperfine couplings were a median of 22% from 9 measured ones. That missed our marks, but beat predicting no change between like cases. For amorphous SiO₂ on amorphous InGaZnO₄ (model 2), the HSE06 barrier for holes from amorphous InGaZnO₄ into amorphous SiO₂, as a mean over its interfaces, is 0.48 eV (30%) under one laboratory's measurement."], "members": [{"member": "at a depth of 1.2 Å (O76, which was bonded to two Zn and one In)", "note": "At mid-gap HSE06 has the charge +2 when bare, and +2 with the passivant. Bare: In HSE06's charge +2 every held start rebonded, so that the defect left the site at which it was made, or spread into the glass. A level to a charge that stayed includes that rearrangement, which needn't be undone when the carrier returns. Bare: In r²SCAN charge +2 lies 0.60 eV lower, by its relaxation alone, once the defect has moved to a site nearby, which r²SCAN's values leave out and the other functionals' include. So its levels and U with that charge don't compare with theirs. Bare: In charge +2 the atoms ended in different forms in HSE06 and r²SCAN, so part of their difference is one of structure. ", "r²SCAN": 8.04}, {"member": "at a depth of 2.3 Å (O106, which was bonded to one Ga, one In and one Zn)", "note": "At mid-gap HSE06 has the charge +2 when bare, and +2 with the passivant. Bare: In HSE06's charge +2 the atoms that have moved or rebonded reach nearly or right across the cell, so that form may need its own periodic images. Bare: In HSE06's charge +2 every held start rebonded, so that the defect left the site at which it was made, or spread into the glass. A level to a charge that stayed includes that rearrangement, which needn't be undone when the carrier returns. Bare: In HSE06 these atoms have left their sites in the clean stack, by up to 3.5 Å: in charge 0, Ga19 and Zn44. The energies and levels of such a charge include that rearrangement. Bare: In charge 0 the atoms ended in different forms in HSE06 and r²SCAN, so part of their difference is one of structure.", "HSE06": 6.34, "HISS": 6.44, "r²SCAN": 6.92}, {"member": "at a depth of 3.2 Å (O131, which was bonded to two Ga and one Zn)", "note": "At mid-gap HSE06 has the charge +2 when bare, and +2 with the passivant. Bare: In HSE06's charge +2, +1 and 0 the atoms that have moved or rebonded reach nearly or right across the cell, so that form may need its own periodic images. Bare: In r²SCAN charge +2 lies 1.48 eV lower, by its relaxation alone, once the defect has moved to a site nearby, which isn't counted here. Bare: In charge +2 and 0 the atoms ended in different forms in HSE06 and r²SCAN, so part of their difference is one of structure. ", "HSE06": 8.29, "HISS": 8.56, "r²SCAN": 8.51}, {"member": "at a depth of 6.6 Å (O110, which was bonded to three Ga and one In)", "note": "At mid-gap HSE06 has the charge +2 when bare, and +2 with the passivant. Bare: In r²SCAN charge +2 lies 0.90 eV lower, by its relaxation alone, once the defect has moved to a site nearby, which isn't counted here. Bare: In charge +2 and 0 the atoms ended in different forms in HSE06 and r²SCAN, so part of their difference is one of structure. ", "HSE06": 8.77, "HISS": 9.12, "r²SCAN": 8.85}]}, {"quantity": "the energy that passivation takes up, in eV, with atoms exchanged with their elements and the Fermi level at mid-gap in amorphous InGaZnO₄", "methods_and_checks": ["Plane-wave PAW DFT, with waves that fade out about a cutoff of 510 eV and end at 561, the one k-point (¼, ¼, ¼) and 0.01 eV of Gaussian smearing. The meta-GGA r²SCAN and the screened hybrid HSE06 each relaxed all the atoms, at a fixed lattice. The learned potential PET-MAD proposed the forms. Each defect is in its lowest held charge, and a group such as OH is whole unless a note says otherwise. A layer's band edges are calculated apart, in the same functional on a k-mesh, and lined up by the potential at its inner atoms. They are the bulk material's, and lack a thin layer's confinement, though a monolayer's are those of the lone sheet. A crystal's have r²SCAN's shift from spin–orbit coupling, which nothing else has, and a glass's lie in the tails of its bands. Against 10 measured activation energies of H₂'s reaction with dangling bonds and of the H's loss, with zero-point terms, HSE06 was 0.35 eV off on average (16% of their size). That missed our marks, but beat predicting no change between like cases. The others' mean misses were: HISS 0.36 eV (17%), r²SCAN 0.39 eV (18%). At the Si and Ge of a channel, its barriers counted from H₂ in the gas were on average 0.33 eV too low (21%), and its energies to free an H atom 0.48 eV too high (18%). Some of the measured barriers count from H₂ dissolved in the oxide, which could move that first error by 0.1 eV (6%) either way. Those are all in Si, SiGe, SiC or SiO₂, and no other material's, passivant's or step's energy was checked. r²SCAN's anharmonic X–H stretches were on average 2.6% from 12 measured ones, some of them on free surfaces. That failed our check, as it did no better between like cases than predicting no change. Against 10 measured levels of dangling bonds at Si and SiC under SiO₂, HSE06 was 0.58 eV off on average (28% of the gap). That failed our check, as it did no better between like cases than predicting no change. On Si its +1/0 levels were on average 0.31 eV too low (28%), and its 0/−1 levels 0.13 eV too high (12%). On SiC those of a C adatom over a second-layer C, which may not be the measured centre, were 2.01 eV too high (62%). Against 46 measured levels of main-group defects in bulk crystals, placed in the middle of such stacks' channels, HSE06 gave a value for 43, and was 0.13 eV off on average (7% of the gap). That missed our marks, but beat predicting no change between like cases. Against 24 measured levels of transition metals placed likewise, HSE06 was 0.18 eV off on average (13% of the gap). That passed our check. Against 9 measured levels in insulators, which are less surely assigned, HSE06 gave a value for 7, and was 0.54 eV off on average (8% of the insulator's calculated gap), mostly too low. That missed our marks, but beat predicting no change between like cases. Against 36 measured valence offsets at insulators, HSE06 was 0.73 eV off on average (36% of their size), mostly too low. That missed our marks, but beat predicting no change between like cases. HSE06's isotropic hyperfine couplings were a median of 22% from 9 measured ones. That missed our marks, but beat predicting no change between like cases. For amorphous SiO₂ on amorphous InGaZnO₄ (model 2), the HSE06 barrier for holes from amorphous InGaZnO₄ into amorphous SiO₂, as a mean over its interfaces, is 0.48 eV (30%) under one laboratory's measurement."], "members": [{"member": "at a depth of 1.2 Å (O76, which was bonded to two Zn and one In)", "note": "At mid-gap HSE06 has the charge +2 when bare, and +2 with the passivant. Bare: In HSE06's charge +2 every held start rebonded, so that the defect left the site at which it was made, or spread into the glass. A level to a charge that stayed includes that rearrangement, which needn't be undone when the carrier returns. Bare: In r²SCAN charge +2 lies 0.60 eV lower, by its relaxation alone, once the defect has moved to a site nearby, which r²SCAN's values leave out and the other functionals' include. So its levels and U with that charge don't compare with theirs. Bare: In charge +2 the atoms ended in different forms in HSE06 and r²SCAN, so part of their difference is one of structure. ", "r²SCAN": -4.85}, {"member": "at a depth of 2.3 Å (O106, which was bonded to one Ga, one In and one Zn)", "note": "At mid-gap HSE06 has the charge +2 when bare, and +2 with the passivant. Bare: In HSE06's charge +2 the atoms that have moved or rebonded reach nearly or right across the cell, so that form may need its own periodic images. Bare: In HSE06's charge +2 every held start rebonded, so that the defect left the site at which it was made, or spread into the glass. A level to a charge that stayed includes that rearrangement, which needn't be undone when the carrier returns. Bare: In HSE06 these atoms have left their sites in the clean stack, by up to 3.5 Å: in charge 0, Ga19 and Zn44. The energies and levels of such a charge include that rearrangement. Bare: In charge 0 the atoms ended in different forms in HSE06 and r²SCAN, so part of their difference is one of structure.", "HSE06": -3.3, "HISS": -3.53, "r²SCAN": -3.73}, {"member": "at a depth of 3.2 Å (O131, which was bonded to two Ga and one Zn)", "note": "At mid-gap HSE06 has the charge +2 when bare, and +2 with the passivant. Bare: In HSE06's charge +2, +1 and 0 the atoms that have moved or rebonded reach nearly or right across the cell, so that form may need its own periodic images. Bare: In r²SCAN charge +2 lies 1.48 eV lower, by its relaxation alone, once the defect has moved to a site nearby, which isn't counted here. Bare: In charge +2 and 0 the atoms ended in different forms in HSE06 and r²SCAN, so part of their difference is one of structure. ", "HSE06": -5.25, "HISS": -5.65, "r²SCAN": -5.32}, {"member": "at a depth of 6.6 Å (O110, which was bonded to three Ga and one In)", "note": "At mid-gap HSE06 has the charge +2 when bare, and +2 with the passivant. Bare: In r²SCAN charge +2 lies 0.90 eV lower, by its relaxation alone, once the defect has moved to a site nearby, which isn't counted here. Bare: In charge +2 and 0 the atoms ended in different forms in HSE06 and r²SCAN, so part of their difference is one of structure. ", "HSE06": -5.72, "HISS": -6.21, "r²SCAN": -5.66}]}]}